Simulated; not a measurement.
{"formula": "ZnS", "space_group": "F-43m", "property": "a dopant's or impurity's charge states, levels and formation energy", "of": {"defect": "interstitial P"}, "series": ["Guests between the atoms in ZnS (F-43m)", "P between the atoms in different crystals"], "results": {"r²SCAN": {"method": {"name": "r²SCAN supercell at one k-point, searched from several starting structures in PBEsol, corrected for its size, and set against HSE06's band edges, with the energies of the states that are stable or nearly so from a larger supercell of 128 atoms", "program": "VASP 6.6.1 for the supercells and the alignment of the band edges, and our DFT code for the host's permittivities, gap in HSE06 and competing phases, with our own scripts for the search, the relaxations and the size correction", "known_error": "As it's run here, against 10 measured levels of interstitials (all in Si or Ge), this method was 0.08 eV off on average, or 7% of the gap (18% at worst), where guessing mid-gap is 27% off. Any that it didn't find in the gap (2) count as at its edge. That passed our mark. The tests of the method as it's run here weren't blind: the calculation, and our rules for which values count, were refined after results on those cases had been seen, though nothing was fitted to them. Formation energies were checked only for 8 interstitial 3d metals in Si, and were 0.43 eV (16%) from measured ones on average, and mostly too low.", "formation_energies": "They are VASP's, all raised by 0.03 eV, which is our DFT code's difference from it on single points at a charge of 0, each with its own elements. That is because VASP's PAW files here are lighter."}, "values": {"host_band_gap_in_HSE06_eV": 3.38, "stable_charges": [3, 2, 1, 0, -1], "further_charges_may_be_stable": true, "transition_levels": [{"charges": "+3/+2", "above_valence_band_eV": 0.42, "below_conduction_band_eV": 2.95}, {"charges": "+2/+1", "above_valence_band_eV": 0.61, "below_conduction_band_eV": 2.76}, {"charges": "+1/0", "above_valence_band_eV": 1.39, "below_conduction_band_eV": 1.98}, {"charges": "0/-1", "above_valence_band_eV": 2.1, "below_conduction_band_eV": 1.28}], "formation_energy_with_fermi_level_at_valence_band_top_eV": {"+3": 1.42, "+2": 1.85, "+1": 2.46, "0": 3.85, "-1": 5.96, "-2": 10.03}, "formation_energy_with_fermi_level_in_mid_gap_eV": 3.85, "growth_for_these_energies": {"favours_the_defect": "most", "chemical_potentials_from_elements_at_0_K_eV": {"P": 0.0}, "in_equilibrium_with": ["elemental P"]}, "unpaired_electrons": {"+3": 0, "+2": 1, "+1": 0, "0": 1, "-1": 0}, "capture_of_a_carrier": {"charge_before": 1, "captures": "electron", "zero_phonon_line_eV": 1.98, "relaxation_energy_eV": 1.78, "classical_barrier_to_nonradiative_capture_eV": 0.01, "emission_peak_if_radiative_eV": null, "emission_width_at_300_K_eV": null}}, "bader_charges": {"method": "Bader's partition of r²SCAN's density in our DFT code, on VASP's structures and spins, in units of e. They are usually much smaller than formal charges.", "by_the_cell's_charge": {"+3": {"guest": 0.76, "nearest_neighbours": [{"element": "Zn", "count": 1, "mean_charge": 0.97, "in_the_perfect_crystal": 0.97}, {"element": "S", "count": 3, "mean_charge": -0.8, "in_the_perfect_crystal": -0.97}]}, "+2": {"guest": 0.54, "nearest_neighbours": [{"element": "Zn", "count": 1, "mean_charge": 0.88, "in_the_perfect_crystal": 0.97}, {"element": "S", "count": 2, "mean_charge": -0.81, "in_the_perfect_crystal": -0.97}]}, "+1": {"guest": 0.24, "nearest_neighbours": [{"element": "Zn", "count": 1, "mean_charge": 0.83, "in_the_perfect_crystal": 0.97}, {"element": "S", "count": 2, "mean_charge": -0.84, "in_the_perfect_crystal": -0.97}]}, "0": {"guest": -0.05, "nearest_neighbours": [{"element": "Zn", "count": 2, "mean_charge": 0.89, "in_the_perfect_crystal": 0.97}, {"element": "S", "count": 1, "mean_charge": -0.9, "in_the_perfect_crystal": -0.97}]}, "−1": {"guest": -0.31, "nearest_neighbours": [{"element": "Zn", "count": 3, "mean_charge": 0.87, "in_the_perfect_crystal": 0.97}, {"element": "S", "count": 1, "mean_charge": -0.96, "in_the_perfect_crystal": -0.97}]}}}, "second_code": {"method": "Our DFT code repeated the stable states in r²SCAN as single points on VASP's structures and spins, with its own PAW files and its own energies of the elements. It then searched each for a lower electronic state, with the spin free and the atoms held. The structures, the band edges, any change in a larger supercell and any hydrogen-like estimate are taken from the first calculation, so those aren't checked.", "levels_above_valence_band": {"(+3/+2)": {"VASP_eV": 0.42, "dft_eV": 0.45, "difference_as_percent_of_the_gap": 0.8}, "(+2/+1)": {"VASP_eV": 0.61, "dft_eV": 0.61, "difference_as_percent_of_the_gap": 0.0}, "(+1/0)": {"VASP_eV": 1.39, "dft_eV": 1.43, "difference_as_percent_of_the_gap": 1.2}, "(0/−1)": {"VASP_eV": 2.1, "dft_eV": 2.08, "difference_as_percent_of_the_gap": -0.5}}, "formation_energy_from_the_elements_in_mid_gap": {"VASP_eV": 3.83, "dft_eV": 3.85, "difference_as_percent": 0.8}, "search_by_charge": {"+3": "It found no state more than 0.05 eV lower.", "+2": "It found no state more than 0.05 eV lower.", "+1": "It found no state more than 0.05 eV lower.", "0": "It found no state more than 0.05 eV lower.", "−1": "It found no state more than 0.05 eV lower."}}, "g0w0": {"method": "Our DFT code ran G₀W₀ from r²SCAN, without spin–orbit coupling, on the host's own cell, with a k-mesh of 4×4×4, and on the defect's closed shells, with the supercell's 54 sites and one k-point. A closed shell's quasiparticle gives the level with the atoms held, and our own code corrects that for the cell's size, taking its charge as a point. VASP's energy of the relaxation that follows is added where an electron leaves, and subtracted where one arrives. A level that takes several electrons at once is the mean of its steps. These levels weren't converged in the cell's size or checked against measurements, and a d or f level can depend strongly on the functional from which G₀W₀ starts.", "host's_gap_eV": 3.76, "levels": {"(+3/+2)": {"r²SCAN's_level_as_percent_of_HSE06's_gap": 13, "G₀W₀'s_level_above_its_valence_band_eV": 0.76, "as_percent_of_its_gap": 20, "steps": [{"from_charge": 3, "to_charge": 2, "G₀W₀'s_level_with_the_atoms_held_eV": 2.01, "r²SCAN's_relaxation_energy_eV": 1.24, "doubt": "Relaxed from its copy nearest the initial structure, the final state lies 0.08 eV higher in this supercell, so the relaxation energy is unsure by at least that difference.", "change_in_a_larger_supercell_eV": -0.01}]}, "(+2/+1)": {"G₀W₀'s_level_above_its_valence_band_eV": 0.83, "as_percent_of_its_gap": 22, "steps": [{"from_charge": 1, "to_charge": 2, "G₀W₀'s_level_with_the_atoms_held_eV": 0.4, "r²SCAN's_relaxation_energy_eV": 0.43, "change_in_a_larger_supercell_eV": -0.01}]}, "(+1/0)": {"r²SCAN's_level_as_percent_of_HSE06's_gap": 41, "G₀W₀'s_level_above_its_valence_band_eV": 1.75, "as_percent_of_its_gap": 46, "steps": [{"from_charge": 1, "to_charge": 0, "G₀W₀'s_level_with_the_atoms_held_eV": 3.54, "r²SCAN's_relaxation_energy_eV": 1.78, "change_in_a_larger_supercell_eV": -0.01}]}, "(0/−1)": {"r²SCAN's_level_as_percent_of_HSE06's_gap": 62, "G₀W₀'s_level_above_its_valence_band_eV": 2.37, "as_percent_of_its_gap": 63, "steps": [{"from_charge": -1, "to_charge": 0, "G₀W₀'s_level_with_the_atoms_held_eV": 1.75, "r²SCAN's_relaxation_energy_eV": 0.55, "change_in_a_larger_supercell_eV": 0.07}]}}}}, "HSE06": {"method": {"name": "HSE06 supercell at one k-point, with the atoms relaxed from where r²SCAN left them after a search in PBEsol, and corrected for its size, with r²SCAN's changes of energy in a larger supercell of 128 atoms", "program": "Our DFT code, after the semilocal runs in VASP 6.6.1, with our own scripts for the search, the relaxations and the size correction", "known_error": "As it's run here, against 9 measured levels of interstitials (all in Si or Ge), this method was 0.13 eV off on average, or 12% of the gap (28% at worst), where guessing mid-gap is 26% off. Any that it didn't find in the gap (2) count as at its edge. That missed our pass mark, since it lacked over a fifth of the levels. It gave no value for 1 more. The tests of the method as it's run here weren't blind: the calculation, and our rules for which values count, were refined after results on those cases had been seen, though nothing was fitted to them."}, "values": {"host_band_gap_eV": 3.38, "stable_charges": [3, 1, 0, -1], "further_charges_may_be_stable": true, "transition_levels": [{"charges": "+3/+1", "above_valence_band_eV": 0.56, "below_conduction_band_eV": 2.81}, {"charges": "+1/0", "above_valence_band_eV": 1.55, "below_conduction_band_eV": 1.83}, {"charges": "0/-1", "above_valence_band_eV": 2.08, "below_conduction_band_eV": 1.3}], "capture_of_a_carrier": {"charge_before": 1, "captures": "electron", "zero_phonon_line_eV": 1.83, "relaxation_energy_eV": 1.83, "classical_barrier_to_nonradiative_capture_eV": 0.0, "emission_peak_if_radiative_eV": null, "emission_width_at_300_K_eV": null}}}, "DD-RSH-CAM": {"method": {"name": "DD-RSH-CAM supercell at one k-point, with the atoms relaxed from where r²SCAN left them after a search in PBEsol, and corrected for its size, with r²SCAN's changes of energy in a larger supercell of 128 atoms", "program": "Our DFT code, after the semilocal runs in VASP 6.6.1, with our own scripts for the search, the relaxations and the size correction", "known_error": "As it's run here, against 9 measured levels of interstitials (all in Si or Ge), this method was 0.23 eV off on average, or 20% of the gap (54% at worst), and mostly too high, where guessing mid-gap is 26% off. Any that it didn't find in the gap (2) count as at its edge. That missed our pass mark, since it lacked over a fifth of the levels. It gave no value for 1 more. The tests of the method as it's run here weren't blind: the calculation, and our rules for which values count, were refined after results on those cases had been seen, though nothing was fitted to them."}, "values": {"host_band_gap_eV": 4.09, "stable_charges": [3, 1, 0, -1], "further_charges_may_be_stable": true, "transition_levels": [{"charges": "+3/+1", "above_valence_band_eV": 0.97, "below_conduction_band_eV": 3.12}, {"charges": "+1/0", "below_conduction_band_eV": 2.04}, {"charges": "0/-1", "above_valence_band_eV": 2.52, "below_conduction_band_eV": 1.58}]}}}, "formation_energy_from_the_elements_in_mid_gap": {"about": "The guest comes from its element at 0 K, and any atom that it replaces returns to its own, so no compound limits their chemical potentials. The Fermi level is in the middle of HSE06's gap, and each method has its own lowest charge there. The elements have r²SCAN's structures and magnetic orders in each method, but for weak moments and moves worth under 0.05 eV, and any change that r²SCAN found in a larger supercell is added in each. Unless it's noted otherwise, the r²SCAN and rev-vdW-DF2 values are VASP's, shifted by our DFT code's difference from it on single points in r²SCAN. The HSE06 value comes from the same code and supercells as its levels, with no dispersion forces. The rev-vdW-DF2 value comes from single points in VASP on r²SCAN's structures and spins, at each charge within 0.5 eV of the lowest in r²SCAN. HSE06's and rev-vdW-DF2's formation energies haven't been checked against measurements.", "r²SCAN": {"program": "VASP, shifted towards our DFT code", "charge": 0, "energy_eV": 3.85}, "HSE06": {"program": "our DFT code", "charge": 0, "energy_eV": 4.05, "by_charge_with_fermi_level_at_valence_band_top_eV": {"+3": 1.37, "+1": 2.5, "0": 4.05, "−1": 6.13}}, "rev-vdW-DF2": {"program": "VASP, shifted towards our DFT code", "charge": 0, "energy_eV": 3.73}, "agreement": {"on_the_sign": "they agree", "spread_eV": 0.32, "spread_as_percent_of_the_mean_size": 8}}, "explaining_quantities": {"about": "These are for the first supercell, and the charges that came out stable, except those whose energy is only an estimate. Each functional relaxes from the last one's structure, and stops once it's predicted to gain under 8 meV more (16 in r²SCAN, after its first step), so distances may be a few hundredths of an Å off its own minimum, or still the last one's. One k-point can split bonds that should be equal, by as much as 6% for a soft centre in a narrow gap, and so a splitting of that size doesn't show a real distortion. A guest's move off its site may be false too. Orbitals are Kohn–Sham ones at the supercell's one k-point, which misses the band edges, and count from that functional's own valence-band top with no correction for the cell's charge, so they aren't transition levels. The nearest atoms needn't all be bonded.", "host_band_edges_on_r²SCAN's_structure_with_the_mean_potentials_aligned": {"r²SCAN": {"valence_band_top_eV": 0.0, "conduction_band_bottom_eV": 2.7}, "HSE06": {"valence_band_top_eV": -0.45, "conduction_band_bottom_eV": 2.92}}, "host_static_permittivity_in_r²SCAN_principal_values": [8.5, 8.5, 8.5], "r²SCAN": {"moments_and_shares": "within VASP's atomic spheres", "by_charge": {"+3": {"nearest_atoms_Å": {"S": [2.15, 2.15, 2.18], "Zn": [2.61, 2.65, 2.66]}, "largest_move_of_a_host_atom_Å": 0.51, "the_cell's_moment_μB": 0, "highest_filled_orbital": {"eV": -0.17, "percent_on_the_guest": 1}, "lowest_empty_orbital": {"eV": 1.93, "percent_on_the_guest": 30}}, "+2": {"nearest_atoms_Å": {"S": [2.11, 2.12], "Zn": [2.35, 2.86]}, "largest_move_of_a_host_atom_Å": 1.19, "the_cell's_moment_μB": 1, "moment_on_the_guest_μB": 0.23, "highest_filled_orbital": {"eV": 0.09, "percent_on_the_guest": 27}, "lowest_empty_orbital": {"eV": 0.86, "percent_on_the_guest": 33}}, "+1": {"nearest_atoms_Å": {"S": [2.16, 2.19], "Zn": [2.21, 2.87]}, "largest_move_of_a_host_atom_Å": 1.11, "the_cell's_moment_μB": 0, "highest_filled_orbital": {"eV": 0.68, "percent_on_the_guest": 30}, "lowest_empty_orbital": {"eV": 2.65, "percent_on_the_guest": 34}}, "0": {"nearest_atoms_Å": {"S": [2.03], "Zn": [2.25, 2.33, 2.51]}, "largest_move_of_a_host_atom_Å": 1.33, "the_cell's_moment_μB": 1, "moment_on_the_guest_μB": 0.23, "highest_filled_orbital": {"eV": 0.82, "percent_on_the_guest": 22}, "lowest_empty_orbital": {"eV": 1.67, "percent_on_the_guest": 31}}, "-1": {"nearest_atoms_Å": {"S": [2.08], "Zn": [2.23, 2.27, 2.28]}, "largest_move_of_a_host_atom_Å": 1.61, "the_cell's_moment_μB": 0, "highest_filled_orbital": {"eV": 1.2, "percent_on_the_guest": 17}, "lowest_empty_orbital": {"eV": 3.61, "percent_on_the_guest": 0}}}}, "HSE06": {"moments_and_shares": "Hirshfeld's and Voronoi's, in our DFT code", "by_charge": {"+3": {"nearest_atoms_Å": {"S": [2.13, 2.13, 2.15], "Zn": [2.63]}, "largest_move_of_a_host_atom_Å": 0.52, "the_cell's_moment_μB": 0, "highest_filled_orbital": {"eV": -0.18, "percent_on_the_guest": 4}, "lowest_empty_orbital": {"eV": 2.8, "percent_on_the_guest": 22}}, "+1": {"nearest_atoms_Å": {"S": [2.15, 2.18], "Zn": [2.23, 2.87]}, "largest_move_of_a_host_atom_Å": 1.13, "the_cell's_moment_μB": 0, "highest_filled_orbital": {"eV": 0.76, "percent_on_the_guest": 33}, "lowest_empty_orbital": {"eV": 3.53, "percent_on_the_guest": 30}}, "0": {"nearest_atoms_Å": {"S": [2.04], "Zn": [2.27, 2.33, 2.54]}, "largest_move_of_a_host_atom_Å": 1.33, "the_cell's_moment_μB": 1, "moment_on_the_guest_μB": 0.4, "highest_filled_orbital": {"eV": 0.92, "percent_on_the_guest": 27}, "lowest_empty_orbital": {"eV": 2.41, "percent_on_the_guest": 36}}, "-1": {"nearest_atoms_Å": {"S": [2.08], "Zn": [2.24, 2.28, 2.29]}, "largest_move_of_a_host_atom_Å": 1.63, "the_cell's_moment_μB": 0, "highest_filled_orbital": {"eV": 1.3, "percent_on_the_guest": 21}, "lowest_empty_orbital": {"eV": 4.33, "percent_on_the_guest": 0}}}}, "DD-RSH-CAM": {"moments_and_shares": "Hirshfeld's and Voronoi's, in our DFT code", "by_charge": {"+3": {"nearest_atoms_Å": {"S": [2.12, 2.12, 2.14], "Zn": [2.64]}, "largest_move_of_a_host_atom_Å": 0.53, "the_cell's_moment_μB": 0, "highest_filled_orbital": {"eV": -0.19, "percent_on_the_guest": 6}, "lowest_empty_orbital": {"eV": 3.43, "percent_on_the_guest": 22}}, "+1": {"nearest_atoms_Å": {"S": [2.14, 2.16], "Zn": [2.25, 2.87]}, "largest_move_of_a_host_atom_Å": 1.17, "the_cell's_moment_μB": 0, "highest_filled_orbital": {"eV": 0.91, "percent_on_the_guest": 35}, "lowest_empty_orbital": {"eV": 4.3, "percent_on_the_guest": 29}}, "0": {"nearest_atoms_Å": {"S": [2.03], "Zn": [2.28, 2.35, 2.57]}, "largest_move_of_a_host_atom_Å": 1.32, "the_cell's_moment_μB": 1, "moment_on_the_guest_μB": 0.44, "highest_filled_orbital": {"eV": 1.11, "percent_on_the_guest": 29}, "lowest_empty_orbital": {"eV": 3.17, "percent_on_the_guest": 39}}, "-1": {"nearest_atoms_Å": {"S": [2.08], "Zn": [2.26, 2.3, 2.29]}, "largest_move_of_a_host_atom_Å": 1.64, "the_cell's_moment_μB": 0, "highest_filled_orbital": {"eV": 1.44, "percent_on_the_guest": 23}, "lowest_empty_orbital": {"eV": 5.06, "percent_on_the_guest": 0}}}}}, "structure": {"host": {"relaxed_in": "r²SCAN", "relaxed_by": "our DFT code", "cell": {"a": 5.39}, "sites": [["Zn", "4a", 0, 0, 0], ["S", "4c", 0.25, 0.25, 0.25]], "starting_structure": "a measured one from the Crystallography Open Database"}, "defect_in_r²SCAN": {"supercell_vectors_Å": [[-8.085, 0.0, 8.085], [0.0, 8.085, 8.085], [-8.085, 8.085, 0.0]], "the_16_nearest_atoms_from_the_guest_by_charge_Å": {"+3": [["S", 2.1, -0.34, 0.31], ["S", -0.34, -0.34, -2.1], ["S", -0.37, 2.12, 0.35], ["Zn", 0.96, -2.22, -0.98], ["Zn", 0.84, 1.09, 2.27], ["Zn", -2.28, 1.0, -0.95], ["Zn", -1.77, -1.73, 1.75], ["S", -0.47, -3.21, 0.46], ["S", -0.5, -0.45, 3.23], ["S", -3.25, -0.45, 0.47], ["Zn", 3.63, 1.02, -1.0], ["Zn", 0.96, 1.01, -3.65], ["Zn", 0.96, 3.67, -0.99], ["S", 2.27, 2.32, -2.3], ["Zn", 3.62, -1.87, 1.9], ["S", 2.35, -3.19, -2.36]], "+2": [["S", 0.56, -0.63, -1.93], ["S", 0.46, 1.96, 0.68], ["Zn", -2.22, 0.58, -0.49], ["Zn", 1.83, -2.14, -0.48], ["Zn", 1.79, 0.58, 2.21], ["S", -2.82, -0.9, 1.03], ["Zn", -1.05, -2.05, 2.15], ["S", 3.13, -0.71, 0.81], ["S", 0.31, -3.36, 0.77], ["S", 0.3, -0.68, 3.46], ["S", -2.53, 2.08, -2.01], ["Zn", 1.77, 0.85, -3.34], ["Zn", 1.73, 3.4, -0.73], ["Zn", -1.07, -2.05, -3.27], ["Zn", -1.12, 3.38, 2.19], ["S", 3.12, 2.04, -1.94]], "+1": [["S", 0.71, -0.68, -1.93], ["S", 0.56, 1.97, 0.77], ["Zn", -2.07, 0.57, -0.52], ["Zn", 1.92, -2.09, -0.43], ["Zn", 1.85, 0.6, 2.22], ["Zn", -0.98, -1.94, 2.11], ["S", -2.81, -0.85, 1.08], ["S", 3.23, -0.69, 0.86], ["S", 0.39, -3.34, 0.82], ["S", 0.37, -0.65, 3.51], ["S", -2.51, 2.14, -1.96], ["Zn", 1.84, 0.86, -3.26], ["Zn", -0.92, -1.98, -3.2], ["Zn", 1.78, 3.39, -0.66], ["Zn", -0.99, 3.35, 2.16], ["S", 3.21, 2.08, -1.89]], "0": [["S", -1.19, 0.04, 1.65], ["Zn", 1.03, 1.85, -0.76], ["Zn", -1.73, -1.23, -0.96], ["Zn", 0.98, -1.14, 2.01], ["S", 2.25, 0.29, -2.11], ["S", 2.27, -2.45, 0.57], ["S", -0.37, -2.56, -2.25], ["Zn", -2.03, 1.99, 2.27], ["S", -0.44, 3.02, -2.08], ["S", -3.1, 0.27, -2.11], ["Zn", 0.95, -1.07, -3.48], ["Zn", 3.6, -1.04, -0.76], ["S", 2.33, 3.07, 0.63], ["S", -3.08, -2.39, 0.57], ["Zn", 0.93, -3.8, -0.79], ["S", 2.28, 0.3, 3.27]], "-1": [["S", -1.39, 0.11, 1.53], ["Zn", 0.9, 1.84, -0.9], ["Zn", -1.62, -1.09, -1.16], ["Zn", 1.16, -1.17, 1.57], ["S", 2.19, 0.32, -2.25], ["S", -0.32, -2.5, -2.48], ["S", 2.47, -2.54, 0.23], ["Zn", -2.11, 2.07, 2.01], ["S", 2.34, 0.29, 2.98], ["S", -3.05, -2.35, 0.29], ["S", -3.04, 0.3, -2.39], ["S", -0.28, -2.44, 3.0], ["S", -0.39, 3.06, -2.37], ["S", 2.34, 3.1, 0.36], ["Zn", 3.69, -1.03, -1.09], ["Zn", 0.99, -1.03, -3.72]]}}}, "notes": {"on all the methods": ["Charges from +3 to −3 were calculated, in a supercell of 54 atoms whose images lie 11.4 Å apart. There, at one mean-value k-point, away from Γ, VASP relaxed 174 defect structures with PBEsol, and then, with r²SCAN, the best at each charge that the defect held. A relaxation stops, often at its first step in the second functional, once it is predicted to gain under 4 meV more in the first or 8 meV in the second (16 after its first step), and that gain is counted. One that runs out of steps may have up to 50 meV left. The size correction (after Kumagai and Oba) uses a static permittivity of 8.5. Of the structures in PBEsol, 120 began from random places, at charges of +3, +2, +1, 0 and −1. An earlier best structure at each such charge was also relaxed further in PBEsol, towards a tolerance of 0.2 meV. Where PBEsol left other forms near the best there, the lowest few were relaxed in r²SCAN too. Last, 14 in PBEsol began from the best structure of a nearby charge. That stage found no clearly lower state that is counted. Since the first supercell's size can decide between close structures, two more of them, at charges of +3 and +2, were relaxed in r²SCAN in a larger one too. No clearly lower state came of that.", "Only its likeliest places and some random ones were calculated, so a lower one may have been missed.", "A guest that takes a host atom's site, and leaves that atom between the others, can count as this defect too, but the search often misses such forms. The values aren't compared with those of the two as separate defects, which may cost less.", "Only the nearest neighbours are listed, so longer bonds may be left out.", "Every value leaves out spin–orbit coupling, which in r²SCAN narrows the host's gap by 0.02 eV (1%).", "The host was relaxed with its symmetry kept. On a coarser k-mesh that both codes took, VASP's gap with the supercell's PAW files differs from our DFT code's in HSE06 by −0.023 eV (−0.7%), and in DD-RSH-CAM by −0.018 eV (−0.4%).", "DD-RSH-CAM's share of exact exchange comes from the electronic permittivity in r²SCAN, and wasn't made self-consistent. Fitted to the screening in the random-phase approximation on r²SCAN's bands, its inverse range is 1.30 Å⁻¹.", "The search can still miss a lower structure. In 91 settled defects of a random sample, twelve further random starting structures at each charge that they held lowered the least energy at some Fermi level by over 0.1 eV in 11, in r²SCAN's first supercell. The median of those falls was 0.4 eV (17% of the gap), and the largest 1.9 eV. Counting unstable charges too, 27 of 424 states fell by over 0.1 eV. This record's search had one more round than was tested there, and how often that still misses a structure wasn't measured.", "To scale any error here, 0.1 eV is 3% of this crystal's gap in HSE06. The tests and other runs of ours that the methods' notes cite mostly used earlier builds of the programs."], "on r²SCAN": ["Aligned by the mean electrostatic potential, HSE06's valence-band top lies 0.45 eV below r²SCAN's, and its conduction-band bottom 0.22 eV above r²SCAN's, whose gap is 2.70 eV with the supercell's settings. Unless it is said below, a deep level stays put while those edges move, so its depth changes by that edge's shift.", "With r²SCAN, VASP also relaxed the states that are stable or nearly so in a larger supercell, of 128 atoms whose images lie 15.2 Å apart, and corrected them likewise. That changed their energies by −0.05 eV at +3, −0.06 eV at +2, −0.07 eV at +1, −0.08 eV at 0, +0.02 eV at 0 with the hole trapped and 0.00 eV at −1. The results include those changes, while the structures and the relaxation that follows a capture are the first cell's. Any other charge takes the change of the nearest one that was repeated without a trapped carrier. Counting from the valence-band top, the first cell alone gave (+3/+2) at 0.43 eV; (+2/+1) at 0.62 eV; (+1/0) unsettled at 1.31 eV; (0/−1) at 2.12 eV.", "At a charge of −1, it has 1 S at 2.08 Å and 3 Zn at 2.23 to 2.28 Å, and one S atom has moved 1.6 Å away from it. At a charge of 0, with one unpaired electron and 68% of the atoms' spin on one P and one S, it has 1 S at 2.03 Å and 2 Zn at 2.25 to 2.33 Å, and one S atom has moved 1.3 Å away from it. At a charge of +1, it has 2 S at 2.16 to 2.19 Å and 1 Zn at 2.21 Å, and one Zn atom has moved 1.1 Å away from it. At a charge of +2, with one unpaired electron and 37% of the atoms' spin on one P, it has 2 S at 2.12 Å and 1 Zn at 2.35 Å, and one Zn atom has moved 1.2 Å away from it. At a charge of +3, it has 3 S at 2.15 to 2.18 Å and 1 Zn at 2.61 Å.", "At a charge of +1 the defect can capture an electron from the conduction-band bottom, which frees 1.98 eV. The atoms then move, by 15.4 amu^½ Å in mass-weighted distance, and give 1.78 eV to phonons, so the emission peaks at 0.20 eV. Of that relaxation, 0.14 eV is the correction for the cell's size, mostly for the ions' polarisation beyond it. The motion and its forces are only those within the cell. By the forces that set off that motion, the phonons' mean energy is 18 meV, and so the Huang–Rhys factor is 98. That makes the band 0.42 eV wide at half its height in the cold, and 0.73 eV at 300 K. The two states' parabolas cross 0.01 eV up, which is the classical barrier to capture without light. Any error in HSE06's gap passes into these energies. Stiff modes rule the phonons' mean energy, so the Huang–Rhys factor is a lower bound. By these energies so much of what the capture frees goes to phonons that it would hardly give light, so its peak and width are only for information. In our tests of an earlier version of this method in GaN, emission peaks were 0.15 to 0.9 eV too low, or 4 to 26% of its gap.", "The search stops at a charge of +3, though the defect may have more electrons to lose. So a level may be missing, and the formation energy too high where the Fermi level is low.", "With the Fermi level at the valence-band top, the formation energy is 15.35 eV at a charge of −3. By these runs that charge is never stable, and in a larger cell the defect may not keep it.", "The size correction reaches 2.2 eV in the first supercell, so the energy at a charge of +3 is less sure. The level (+3/+2) lies inside r²SCAN's own valence band, and would leave the gap if it moved with that edge to HSE06's. The charge +2 is stable by only 0.09 eV, which is within this method's error, so it may not be stable at all. HSE06 often makes so wide a gap too narrow, by a few tenths of an eV or, in the widest, by over 2 eV, so levels may lie further from one edge or both than is given, and one just inside the true gap may be missed. The edges' error also passes into the formation energies of charged states, and of those with a shallow or localised carrier.", "The chemical potentials rest on energies at 0 K in r²SCAN, by our DFT code, of the elements, the host and any competing phases, each relaxed within its symmetry and searched for lower magnetic states in small cells. Those phases were picked from lists of known and predicted crystals by earlier calculations and learned potentials' estimates, so one may have been missed. Unmeasured cells that seem to be only the host with a little of the guest weren't counted."], "on HSE06": ["Our DFT code then relaxed the perfect cell and eight of the defect's structures in HSE06, on the same lattice. The perfect cell's atoms hardly moved. The valence-band top is the perfect cell's highest level, moved by HSE06's step from its k-point to the true top, and the gap of 3.4 eV is HSE06's by our DFT code.", "At each structure's end our DFT code searched for a lower electronic state, with the net spin free. The atoms were held in that search, so it can miss a state that is lower only once they have moved. For the states that count it found none more than 0.03 eV lower.", "With r²SCAN, VASP also relaxed the states that are stable or nearly so in a larger supercell, of 128 atoms whose images lie 15.2 Å apart, and corrected them likewise. That changed their energies by −0.05 eV at +3, −0.06 eV at +2, −0.07 eV at +1, −0.08 eV at 0 and 0.00 eV at −1. HSE06 wasn't run in that cell, and its energies at those charges are given the same changes. Any other charge takes the change of the nearest one that was repeated without a trapped carrier. Where its own hole is spread and not trapped, that state takes the change of the one without it.", "As the Fermi level rises through the gap, the defect's charge goes from +3 to +1, then 0, then −1. (+3/+1) lies 0.56 eV above the valence-band top and 2.81 eV below the conduction-band bottom. It takes more than one electron at once, but there the charge +2 lies 0.03 eV higher, so near that a negative U isn't shown. (+1/0) lies 1.55 eV above the valence-band top and 1.83 eV below the conduction-band bottom. (0/−1) lies 2.08 eV above the valence-band top and 1.30 eV below the conduction-band bottom.", "Counting from the valence-band top, the study from r²SCAN's energies, in the same gap, has (+3/+2) at 0.42 eV; (+2/+1) at 0.61 eV; (+1/0) at 1.39 eV; (0/−1) at 2.10 eV.", "At a charge of −1, it has 1 S at 2.08 Å and 3 Zn at 2.24 to 2.29 Å, and one S atom has moved 1.6 Å away from it. At a charge of 0, with one unpaired electron and 65% of the atoms' spin on one P and one S, it has 1 S at 2.04 Å and 2 Zn at 2.27 to 2.33 Å, and one S atom has moved 1.3 Å away from it. At a charge of +1, it has 2 S at 2.15 to 2.18 Å and 1 Zn at 2.23 Å, and one Zn atom has moved 1.1 Å away from it. At a charge of +3, it has 3 S at 2.14 Å.", "The defect's own relaxation in HSE06 gained 0.02 eV at +3, 0.02 eV at +2, 0.02 eV at +1, 0.01 eV at 0, 0.02 eV at −1, 0.01 eV at −2 and 0.03 eV at −3.", "At a charge of +1 the defect can capture an electron from the conduction-band bottom, which frees 1.83 eV. The atoms then move, by 14.9 amu^½ Å in mass-weighted distance, and give 1.83 eV to phonons, which is more than that, so it gives off no light. Of that relaxation, 0.14 eV is the correction for the cell's size, mostly for the ions' polarisation beyond it. The motion and its forces are only those within the cell. By the forces that set off that motion, the phonons' mean energy is 19 meV, and so the Huang–Rhys factor is 98. The two states' parabolas cross 0.00 eV up, which is the classical barrier to capture without light. Any error in HSE06's gap passes into these energies. Stiff modes rule the phonons' mean energy, so the Huang–Rhys factor is a lower bound. This hybrid's light, as it's calculated here, wasn't checked against measurement.", "The search stops at a charge of +3, though the defect may have more electrons to lose. So a level may be missing where the Fermi level is low.", "HSE06 often makes so wide a gap too narrow, by a few tenths of an eV or, in the widest, by over 2 eV, so levels may lie further from one edge or both than is given, and one just inside the true gap may be missed."], "on DD-RSH-CAM": ["Our DFT code then relaxed the perfect cell and eight of the defect's structures in DD-RSH-CAM, on the same lattice. The perfect cell's atoms hardly moved. The valence-band top is the perfect cell's highest level, moved by DD-RSH-CAM's step from its k-point to the true top, and the gap of 4.1 eV is DD-RSH-CAM's by our DFT code. DD-RSH-CAM's share of exact exchange falls from 100% at short range to 18% at long range, which is the inverse of the crystal's electronic permittivity, and is half way between at 0.4 Å.", "At each structure's end our DFT code searched for a lower electronic state, with the net spin free. The atoms were held in that search, so it can miss a state that is lower only once they have moved. For the states that count it found none more than 0.03 eV lower.", "With r²SCAN, VASP also relaxed the states that are stable or nearly so in a larger supercell, of 128 atoms whose images lie 15.2 Å apart, and corrected them likewise. That changed their energies by −0.05 eV at +3, −0.06 eV at +2, −0.07 eV at +1, −0.08 eV at 0 and 0.00 eV at −1. DD-RSH-CAM wasn't run in that cell, and its energies at those charges are given the same changes. Any other charge takes the change of the nearest one that was repeated without a trapped carrier. Where its own hole is spread and not trapped, that state takes the change of the one without it.", "As the Fermi level rises through the gap, the defect's charge goes from +3 to +1, then 0, then −1. (+3/+1) lies 0.97 eV above the valence-band top and 3.12 eV below the conduction-band bottom.", "Counting from the valence-band top, the study from r²SCAN's energies, in HSE06's gap of 3.4 eV, has (+3/+2) at 0.42 eV; (+2/+1) at 0.61 eV; (+1/0) at 1.39 eV; (0/−1) at 2.10 eV. That puts (+3/+2) 2.95 eV, (+2/+1) 2.76 eV, (+1/0) 1.98 eV and (0/−1) 1.28 eV below HSE06's conduction-band bottom.", "At a charge of −1, it has 1 S at 2.08 Å and 3 Zn at 2.26 to 2.30 Å, and one S atom has moved 1.6 Å away from it. At a charge of 0, with one unpaired electron and 67% of the atoms' spin on one P and one S, it has 1 S at 2.03 Å and 2 Zn at 2.28 to 2.35 Å, and one S atom has moved 1.3 Å away from it. At a charge of +1, it has 2 S at 2.14 to 2.16 Å and 1 Zn at 2.25 Å, and one Zn atom has moved 1.2 Å away from it. At a charge of +3, it has 3 S at 2.13 Å.", "The defect's own relaxation in DD-RSH-CAM gained 0.04 eV at +3, 0.05 eV at +2, 0.04 eV at +1, 0.03 eV at 0, 0.04 eV at −1, 0.03 eV at −2 and 0.46 eV at −3.", "Its luminescence isn't settled, since in one parabola the forces would account for under half of the relaxation within the cell (as where a bond forms or breaks, or more rarely where one k-point sets the two states' unlike orientations apart in energy). The atoms then move, by 15.7 amu^½ Å in mass-weighted distance. Any error in DD-RSH-CAM's gap passes into these energies. The two charges' structures weren't found in matching places and orientations, and copies that are alike in the crystal can differ in energy in this supercell at its one k-point. So the final state was relaxed again from its copy nearest the initial structure, and ended 0.06 eV higher.", "The search stops at a charge of +3, though the defect may have more electrons to lose. So a level may be missing where the Fermi level is low."]}, "run_times": ["HSE06 single point, with a search for lower states, in our DFT code, 2 runs (54 to 55 atoms): 116 to 117 s each on 8 vCPUs (AMD EPYC).", "HSE06 relaxation, with a search for lower states, in our DFT code, 10 runs (54 to 55 atoms): 53 to 705 s each on 8 vCPUs (AMD EPYC, Intel Xeon).", "HSE06 band edges of the host in our DFT code (2 atoms): 4 s on 16 vCPUs (AMD EPYC).", "DD-RSH-CAM single point, with a search for lower states, in our DFT code, 2 runs (54 to 55 atoms): 99 to 165 s each on 8 vCPUs (AMD EPYC).", "DD-RSH-CAM relaxation, with a search for lower states, in our DFT code, 11 runs (54 to 55 atoms): 70 to 835 s each on 8 vCPUs (AMD EPYC, Intel Xeon).", "DD-RSH-CAM band edges of the host in our DFT code (2 atoms): 7 s on 16 vCPUs (AMD EPYC).", "HSE06 single point of a reference in our DFT code (4 atoms): 9 s on 8 vCPUs (AMD EPYC).", "r²SCAN single point, with a search for lower states, in our DFT code, 6 runs (54 to 55 atoms): 26 to 119 s each on 8 vCPUs (AMD EPYC, Intel Xeon).", "r²SCAN single point of a reference in our DFT code (4 atoms): 3 s on 8 vCPUs (AMD EPYC).", "G₀W₀ of the host in our DFT code (2 atoms): 7 s on 16 vCPUs (AMD EPYC).", "G₀W₀ of a doped supercell in our DFT code, 3 runs (55 atoms): 54 to 60 s each on 16 vCPUs (AMD EPYC, Intel Xeon)."]}